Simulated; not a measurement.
{"formula": "KRu2O6", "space_group": "P-31m", "property": "magnetic ground state among collinear orders", "method": {"name": "r²SCAN", "program": "dft", "known_error": "On oxides and halides that come out as metals without a U in our tests, it told rightly whether a magnet has a net moment or is an antiferromagnet in 25 of 44, and gave moments to 32 of 38 that have no magnetic order. Its competing phases and elements may have used any of our builds. Put on one zero, their energies agreed within 0.13 meV per atom in nine of ten, but about one magnetic run in fifty ended in another state."}, "notes": ["The moments are spins alone, and a site's is that within a sphere whose radius is about 0.4 of its atom's shortest bond. That holds only a third to three quarters of a 4d or 5d ion's spin.", "Without a U, r²SCAN can turn an insulating oxide or halide with moments into a metal.", "r²SCAN can give a metal moments that are too large, or that the real one lacks, and can choose the wrong order."], "caution": "Some of these results are doubtful; see the notes after them.", "values": {"magnetic_order": "antiferromagnetic", "kind_of_order_is_decided_in_this_method": true, "net_moment_μB_per_formula_unit": 0.0, "site_moments_μB": {"Ru": [0.99, -0.99], "O": [0.09, -0.09, 0.0]}, "list_of_orders": [{"order": "the ground state's order (spins opposed in 2/3 of the Ru–Ru pairs at 3.00 Å and all at 5.79 Å)", "energy_meV_per_magnetic_atom": -87}, {"order": "spins opposed in 2/3 of the Ru–Ru pairs at 3.00 Å and none at 5.79 Å", "energy_meV_per_magnetic_atom": -87}, {"order": "spins opposed in all of the Ru–Ru pairs at 3.00 Å and all at 5.79 Å", "energy_meV_per_magnetic_atom": -78}, {"order": "spins opposed in all of the Ru–Ru pairs at 3.00 Å and none at 5.79 Å", "energy_meV_per_magnetic_atom": -78}, {"order": "parallel spins (0.8 μB on Ru)", "energy_meV_per_magnetic_atom": 0}]}, "structure": {"cell": {"a": 5.197, "c": 5.807}, "sites": [["K", "1a", 0, 0, 0], ["Ru", "2d", "1/3", "2/3", 0.5], ["O", "6k", 0.3907, 0, 0.3195]], "relaxed_in": "r²SCAN", "starting_structure": "a calculated one from the Alexandria database"}, "ground_state": {"method": "r²SCAN", "program": "dft", "energy_above_hull_meV_per_atom": 36}, "notes_on_the_results": {"notes": ["By their coarse meshes of k-points, the list's energies can be several meV off.", "Another structure of this formula, one built by analogy with a form of KOs₂O₆, in space group P-1, lies 9 meV per atom below the crystal.", "Spins are opposed in 2/3 of the Ru–Ru pairs at 3.00 Å. The spins form (101) layers 1.2 to 2.4 Å apart, two up and two down.", "This is the lowest state found from nine collinear starts. The list's distances and energies, per Ru, are from rougher runs with fewer k-points, on the structure relaxed from parallel spins. With the two compared states relaxed and with the full k-points, this state lies 104 meV per Ru below parallel spins. The list leaves out further states, from −1.2 up.", "In its magnetic order, a distortion strains the crystal by up to 0.9% and shifts atoms by up to 0.06 Å, which is averaged out in the structure that is given.", "The ground state leaves out spin–orbit coupling, which is strong on Ru, and can change or remove the moments, and with them the order and any gap."]}}